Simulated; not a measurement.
{"formula": "LiBiPt2O4", "space_group": "P4/nmm", "property": "effective masses", "method": {"name": "r²SCAN without spin–orbit coupling or phonons, as the bare bands' conductivity masses, averaged over each edge's carriers at 300 K", "program": "The DFT code and BoltzTraP2 26.3.1"}, "notes": ["A carrier's mass is the harmonic mean over directions.", "The distance to the next band is the least at one k-point, among the states within 0.1 eV of the edge.", "Spin–orbit coupling on its heavy atoms can change the masses markedly."], "caution": "Some of these results are doubtful; see the notes after them.", "values": {"electron_mass_mₑ": 0.37, "electron_masses_by_direction_mₑ": {"in the ab plane": 0.35, "along c": 0.43}, "electron_density_of_states_mass_mₑ": 0.6, "effective_density_of_conduction_states_at_300_K_per_cm3": 1.2e+19, "conduction_bottom_at": "A", "distance_to_the_next_conduction_band_eV": 0.0, "hole_mass_mₑ": 0.51, "hole_masses_by_direction_mₑ": {"in the ab plane": 0.61, "along c": 0.39}, "hole_density_of_states_mass_mₑ": 0.5, "effective_density_of_valence_states_at_300_K_per_cm3": 8.9e+18, "valence_top_at": "Z", "distance_to_the_next_valence_band_eV": 0.73}, "structure": {"origin_choice": 2, "cell": {"a": 6.912, "c": 4.355}, "sites": [["Li", "2a", 0.75, 0.25, 0], ["Bi", "2c", 0.25, 0.25, 0.0351], ["Pt", "4e", 0, 0, 0.5], ["O", "8i", 0.25, 0.523, 0.7407]], "relaxed_in": "r²SCAN", "starting_structure": "a calculated one from the Open Quantum Materials Database"}, "ground_state": {"method": "r²SCAN", "program": "dft", "energy_above_hull_meV_per_atom": 0, "magnetic_order": "none"}, "notes_on_the_results": {"notes": ["Two bands meet at the conduction bottom, to within 5 meV.", "The gap of these bands, 0.45 eV, is well under HSE06's with spin–orbit coupling, 1.22, so their edges may be other states than the real ones, or have other shapes.", "The remaining notes are on the crystal's structure and ground state.", "In r²SCAN, a gap as narrow as this crystal's is often half the real one, or less."], "on_the_method": {"known_error": "These bands' gap is far from HSE06's, which our tests don't cover, and a light band's mass can then be off by a factor of two or more."}}, "run_times": {"this_property": ["r²SCAN single point with band energies (16 atoms, 175 k-points, bands at 36 k-points): 17 s on 4 vCPUs (Intel Xeon).", "r²SCAN single point with band energies, 5 runs (16 atoms, 175 k-points): from 6 s (bands at 96 k-points) to 21 s (bands at 126 k-points) on 16 vCPUs, summing to 72 s.", "BoltzTraP2, band interpolation and Boltzmann transport (16 atoms, 3 bands, 353 irreducible k-points): 13 s on 4 vCPUs (AMD EPYC).", "Together these used 21 vCPU-minutes."]}}